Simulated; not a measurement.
{"formula": "Hf2Co5ZnB2", "space_group": "P4/mbm", "property": "plasma frequency and Fermi velocity", "method": {"name": "r²SCAN", "program": "The DFT code and BoltzTraP2 26.3.1", "known_error": "In our tests on 28 metals, its plasma frequencies missed the measured ones by 13% in the median and were mostly too high, most of all in the magnets Fe and FeSn, at 1.7 and 2.6 times the measured."}, "notes": ["BoltzTraP2 interpolated the bands from 425 irreducible k-points. The sums over the Fermi surface are at 300 K, without spin–orbit coupling. The plasma frequency is Drude's, unscreened. All electrons are taken to have one mean free path λ, which isn't calculated. Correlations that make electrons heavier are left out.", "These are the figures of the magnetic order that is given, and can change much with that order."], "caution": "Some of these results are doubtful; see the notes after them.", "values": {"plasma_frequency_eV": 2.46, "rms_fermi_velocity_1e5_m_per_s": 3.61, "resistivity_times_mean_free_path_1e-16_ohm_m2": 32.0, "lowest_plasma_frequency_eV": 0.92, "highest_plasma_frequency_eV": 4.05, "resistivity_times_mean_free_path_along_best_axis_1e-16_ohm_m2": 12.3, "resistivity_times_mean_free_path_along_worst_axis_1e-16_ohm_m2": 156}, "structure": {"cell": {"a": 8.634, "c": 3.023}, "sites": [["Hf", "4g", 0.1772, 0.6772, 0], ["Co", "2c", 0, 0.5, 0.5], ["Co", "8j", 0.0684, 0.224, 0.5], ["Zn", "2a", 0, 0, 0], ["B", "4g", 0.3812, 0.8812, 0]], "relaxed_in": "r²SCAN", "starting_structure": "a calculated one from the Alexandria database"}, "ground_state": {"method": "r²SCAN", "program": "dft", "energy_above_hull_meV_per_atom": 0, "magnetic_order": "antiferromagnetic"}, "notes_on_the_results": {"notes": ["The plasma frequency is 0.92 eV in the ab plane and 4.05 along c, with a root mean square of 2.46. On their own k-mesh, these sums have 0.20 states per eV and atom at the Fermi level.", "The resistivity times λ is 156 × 10⁻¹⁶ Ω m² in the ab plane and 12.3 along c, with a harmonic mean of 32.0.", "Its free electrons move almost only along one direction. Such a metal often opens a gap by a Peierls distortion, which needs a larger cell or less symmetry than the relaxation allows.", "The remaining notes are on the crystal's structure and ground state.", "DFT often gives a metal weak moments that the real one lacks, so this one's may not be real."]}, "run_times": {"this_property": ["r²SCAN single point with band energies, 6 runs (20 atoms, 400 k-points, spin-polarised): from 66 s (bands at 80 k-points) to 3.6 min (bands at 320 k-points) on 16 vCPUs (Intel Xeon), summing to 13 min.", "BoltzTraP2, band interpolation and Boltzmann transport, 3 runs (20 atoms, 22 bands): from 4 s (80 irreducible k-points) to 6 s (425 irreducible k-points) on 4 vCPUs (Intel Xeon), summing to 16 s.", "Together these used 3.6 vCPU-hours."]}}